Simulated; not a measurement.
{"formula": "SiPN3", "space_group": "Cc", "property": "electronic permittivity and Born charges", "method": {"name": "HSE06 perturbation theory, with the ions held, on the structure from r²SCAN", "program": "dft", "known_error": "In our tests of HSE06 on 19 crystals without moments, the electronic permittivity was typically 2% from the measured one, and at worst 35% too low."}, "notes": ["The indices and the reflectance, at normal incidence, hold well below the gap and above the vibrations, and the polarisability is by Clausius and Mossotti's relation. A single permittivity is a mean over directions, and the single index and the reflectance follow from the mean electronic permittivity. The principal indices are listed lowest first, and the birefringence is their spread.", "Tensors have x along a and y in the plane of a and b, and a Born tensor is that of the atom at its site's listed position, with a row for each direction of the field. An element's sites are numbered in the structure's order.", "The structure's stability wasn't tested in HSE06.", "The remaining notes are on the crystal's structure and ground state.", "The gap in r²SCAN is typically 20 to 30% too narrow, by our tests."], "caution": "The crystal's structure or ground state is in some doubt; see the notes after the results.", "values": {"electronic_permittivity": 3.84, "refractive_index": 1.96, "principal_refractive_indices": [1.905, 1.949, 2.021], "birefringence": 0.116, "reflectance_below_the_gap": 0.105, "electronic_polarisability_Å3_per_formula_unit": 6.51, "electronic_permittivity_tensor": [[3.63, 0, 0.02], [0, 4.09, 0], [0.02, 0, 3.8]], "born_charges_e": [{"site": "Si1", "mean": 3.58, "tensor": [[3.34, 0.34, -0.23], [-0.16, 4.1, 0.07], [-0.24, -0.16, 3.31]]}, {"site": "Si2", "mean": 3.58, "tensor": [[3.26, 0.51, -0.12], [-0.07, 4.15, -0.15], [-0.1, 0.16, 3.33]]}, {"site": "P1", "mean": 3.87, "tensor": [[3.42, 0.47, 0.11], [-0.05, 4.38, 0.17], [0.13, -0.23, 3.8]]}, {"site": "P2", "mean": 3.85, "tensor": [[3.51, 0.27, 0.3], [-0.16, 4.29, -0.07], [0.28, 0.23, 3.76]]}, {"site": "N1", "mean": -2.41, "tensor": [[-1.47, -0.02, 0.01], [0.01, -4.25, -0.01], [-0.02, 0, -1.53]]}, {"site": "N2", "mean": -2.4, "tensor": [[-1.48, 0.13, -0.04], [0.09, -4.21, 0.04], [0, -0.04, -1.52]]}, {"site": "N3", "mean": -2.53, "tensor": [[-2.68, -0.87, 0.06], [-0.79, -2.22, 0.54], [-0.09, 0.38, -2.68]]}, {"site": "N4", "mean": -2.52, "tensor": [[-2.61, -0.67, -0.29], [-0.57, -2.04, 0.5], [-0.39, 0.33, -2.9]]}, {"site": "N5", "mean": -2.5, "tensor": [[-2.75, 0.76, 0.22], [0.62, -2.1, 0.36], [0.34, 0.24, -2.64]]}, {"site": "N6", "mean": -2.53, "tensor": [[-2.53, 0.75, -0.04], [0.71, -2.11, 0.67], [0.09, 0.46, -2.94]]}]}, "structure": {"cell": {"a": 5.249, "b": 9.133, "c": 9.361, "beta": 90.18}, "sites": [["Si", "4a", 0, 0.1593, 0], ["Si", "4a", 0.1761, 0.3388, 0.2485], ["P", "4a", 0.0059, 0.1713, 0.4949], ["P", "4a", 0.1845, 0.331, 0.7462], ["N", "4a", 0.0749, 0.011, 0.4651], ["N", "4a", 0.1056, 0.4897, 0.7161], ["N", "4a", 0.2097, 0.2894, 0.4254], ["N", "4a", 0.222, 0.279, 0.919], ["N", "4a", 0.4612, 0.2844, 0.6749], ["N", "4a", 0.4698, 0.2848, 0.1693]], "relaxed_in": "r²SCAN", "starting_structure": "a calculated one from the Alexandria database"}, "ground_state": {"method": "r²SCAN", "program": "dft", "energy_above_hull_meV_per_atom": 17, "magnetic_order": "none"}, "notes_on_the_results": {"notes": ["The remaining notes are on the crystal's structure and ground state.", "Another structure of this formula, one from the Materials Project in space group P2_1, lies 8 meV per atom below the crystal."]}, "run_times": {"this_property": ["HSE06 single point (20 atoms, 12 k-points): 8 s on 16 vCPUs (Intel Xeon).", "HSE06 DFPT permittivity and Born charges with their ground state (20 atoms, 12 k-points, further k-points of its own for the field's response): 54 s on 16 vCPUs (Intel Xeon).", "Together these used 17 vCPU-minutes."]}}